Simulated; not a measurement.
{"formula": "W3Mn3C", "space_group": "Fd-3m", "property": "magnetic ground state among collinear orders", "method": {"name": "r²SCAN", "program": "dft", "known_error": "On metals of V to Ni other than oxides and halides in our tests, it told rightly whether a magnet has a net moment or is an antiferromagnet in 82 of 96, made strong magnets' net moments 14% too large on average, and gave moments to 13 of 22 that have no magnetic order. Its competing phases and elements may have used one too. Put on one zero, their energies agreed within 0.13 meV per atom in nine of ten, but about one magnetic run in fifty ended in another state."}, "notes": ["The moments are spins alone, and a site's is that within a sphere whose radius is about 0.4 of its atom's shortest bond.", "A label such as Mn1 counts that element's sites, in the structure's order.", "The values with spin–orbit coupling rest on a further run, with no atom moved and the spins started along c. All the others leave it out.", "The polarisation is averaged over about 0.1 eV.", "Moments that are too large can reverse the polarisation's sign, as they do in iron.", "In our tests r²SCAN made most magnetic metals' net moments too large, a few by over half. A weak moment can be several times too large, and even a large one may not be real."], "caution": "Some of these results are doubtful; see the notes after them.", "structure": {"origin_choice": 2, "cell": {"a": 11.264}, "sites": [["W", "48f", 0.4353, 0.125, 0.125], ["Mn", "16c", 0, 0, 0], ["Mn", "32e", 0.2079, 0.2079, 0.2079], ["C", "16d", 0.5, 0.5, 0.5]], "relaxed_in": "r²SCAN", "starting_structure": "a calculated one from the Materials Project"}, "values": {"magnetic_order": "ferrimagnetic", "kind_of_order_is_decided_in_this_method": true, "net_moment_μB_per_formula_unit": 3.05, "magnetisation_T": 0.4, "site_moments_μB": {"W": -0.09, "Mn1": -2.42, "Mn2": 2.9}, "spin_polarisation_at_fermi_level_percent": 10, "with_spin_orbit": {"sizes_of_spin_moments_μB": {"Mn": {"from": 2.44, "to": 2.9}}, "net_spin_moment_μB_per_formula_unit": 3.04}, "without_it_on_the_same_k_points": {"sizes_of_spin_moments_μB": {"Mn": {"from": 2.43, "to": 2.9}}, "net_spin_moment_μB_per_formula_unit": 3.03}, "list_of_orders": [{"order": "the ground state's order (spins opposed in all of the Mn1–Mn2 pairs at 2.44 Å and none of the Mn2–Mn2 pairs at 4.09 Å)", "energy_meV_per_magnetic_atom": 0}, {"order": "spins opposed in 7/8 of the Mn1–Mn2 pairs at 2.44 Å and 1/4 of the Mn2–Mn2 pairs at 4.09 Å", "energy_meV_per_magnetic_atom": 35}, {"order": "spins opposed in 3/4 of the Mn1–Mn2 pairs at 2.44 Å and half of the Mn2–Mn2 pairs at 4.09 Å", "energy_meV_per_magnetic_atom": 48}]}, "ground_state": {"method": "r²SCAN", "program": "dft", "energy_above_hull_meV_per_atom": 68}, "notes_on_the_results": {"notes": ["By their coarse meshes of k-points, the list's energies can be several meV off.", "Spins are opposed in all of the Mn1–Mn2 pairs at 2.44 Å and in none of the Mn2–Mn2 pairs at 2.64 Å.", "This is the lowest state found from 34 collinear starts. The list's distances and energies, per Mn, are from rougher runs with fewer k-points, on the structure relaxed from parallel spins. Some spins of a parallel start turned over by themselves, so there is no relaxed parallel state to compare with. The list leaves out further states, from +56 up."]}}